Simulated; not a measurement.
{"formula": "HfRh4Zn3", "space_group": "P4/mmm", "property": "relaxed structure and formation energy", "method": {"name": "r²SCAN", "program": "dft", "known_error": "On alloys and other crystals with few anions or none in our tests, it missed measured formation enthalpies by 0.05 eV per atom and volumes by 1.5% on average. Its competing phases and elements may have used one too. Put on one zero, their energies agreed within 0.13 meV per atom in nine of ten, but about one magnetic run in fifty ended in another state."}, "notes": ["A learned potential took the relaxation's first steps, and DFT finished it. No distortion of lower symmetry was looked for, except any that an order of spins or orbitals brings, so the crystal may be unstable against one.", "The values with spin–orbit coupling rest on a further run, with no atom moved. All the others leave it out.", "The hull is built from a list of measured and predicted phases of these elements, in the same method. Most of those were relaxed by a learned potential and then loosely by DFT, which in a few left the potential's cell as it was.", "In our tests the cohesive energies of 22 transition metals missed by 0.4 eV per atom on average, and a compound carries its elements' errors in proportion.", "The states at the Fermi level are averaged over about 0.1 eV.", "A label such as Zn1 counts that element's sites, in the structure's order.", "The formation energy is relative to hcp Hf, fcc Rh and hcp Zn.", "Our list of phases has no other structure of this formula, so none was compared."], "structure": {"cell": {"a": 4.305, "c": 6.113}, "sites": [["Hf", "1a", 0, 0, 0], ["Rh", "4i", 0, 0.5, 0.2602], ["Zn", "1b", 0, 0, 0.5], ["Zn", "1c", 0.5, 0.5, 0], ["Zn", "1d", 0.5, 0.5, 0.5]], "relaxed_in": "r²SCAN", "before_relaxation": {"source": "a calculated one from the Open Quantum Materials Database", "space_group": "P4/mmm", "cell": {"a": 4.346, "c": 6.174}, "sites": [["Hf", "1a", 0, 0, 0], ["Rh", "4i", 0, 0.5, 0.2586], ["Zn", "1b", 0, 0, 0.5], ["Zn", "1c", 0.5, 0.5, 0], ["Zn", "1d", 0.5, 0.5, 0.5]]}}, "values": {"formation_energy_eV_per_atom": -0.709, "energy_above_hull_meV_per_atom": 0, "cohesive_energy_eV_per_atom": 4.78, "band_gap_eV": 0.0, "states_at_fermi_level_per_eV_per_atom": 0.33, "unenhanced_sommerfeld_coefficient_mJ_per_K2_per_mol_of_atoms": 0.77, "density_g_per_cm3": 11.52, "volume_Å3_per_atom": 14.16, "magnetic_order": "none", "formation_energy_with_spin_orbit_eV_per_atom": -0.709, "band_gap_with_spin_orbit_eV": 0.0, "states_at_fermi_level_with_spin_orbit_per_eV_per_atom": 0.33, "dimensions_of_bonding": 3, "is_polar": false, "nearest_neighbours_Å": {"Rh–Zn": 2.6, "Hf–Rh": 2.68}, "neighbours": {"Hf": "8 Rh at 2.68 Å and 6 Zn (4 at 3.04 and 2 at 3.06 Å)", "Rh": "6 Zn (4 at 2.60 and 2 at 2.68 Å), 2 Hf at 2.68 Å and 5 Rh (1 at 2.93 and 4 at 3.04 Å)", "Zn1": "8 Rh at 2.60 Å, 4 Zn at 3.04 Å and 2 Hf at 3.06 Å", "Zn2": "8 Rh at 2.68 Å, 4 Hf at 3.04 Å and 2 Zn at 3.06 Å", "Zn3": "8 Rh at 2.60 Å and 6 Zn (4 at 3.04 and 2 at 3.06 Å)"}, "lowest_mixture_of_other_formulas": [{"formula": "HfRh3Zn2", "space_group": "P-3m1", "share_of_atoms": 0.5, "formation_energy_eV_per_atom": -0.768, "structure_is_from": "Alexandria"}, {"formula": "HfRh6Zn5", "space_group": "Cmmm", "share_of_atoms": 0.5, "formation_energy_eV_per_atom": -0.622, "structure_is_from": "Alexandria"}], "energy_above_that_mixture_meV_per_atom": -14}, "notes_on_the_results": {"notes": ["The relaxed crystal is itself among the listed phases, one from OQMD.", "No lower state came from starting with parallel spins."]}, "run_times": {"relaxation_and_ground_state": ["The learned potential PET-MAD, first guess at the structure, which DFT may not use (8 atoms): 13 s on 4 vCPUs (AMD EPYC).", "r²SCAN single point, 5 runs (8 atoms): from 9 s (256 k-points, light settings) to 18 s (768 k-points) on 4 vCPUs, summing to 64 s.", "r²SCAN relaxation (8 atoms, 360 k-points, 4 steps): 9 s on 4 vCPUs (AMD EPYC).", "r²SCAN relaxation (8 atoms, 768 k-points, 4 steps): 12 s on 16 vCPUs (AMD EPYC).", "r²SCAN single point with band energies (8 atoms, 392 k-points, bands at 193 k-points): 17 s on 4 vCPUs (AMD EPYC).", "r²SCAN single point with density of states (8 atoms, 245 k-points, 1,960-point k-mesh for the density of states): 6 s on 4 vCPUs (AMD EPYC).", "r²SCAN+SOC single point with density of states (8 atoms, 245 k-points, 1,960-point k-mesh for the density of states): 26 s on 16 vCPUs (AMD EPYC).", "Together these used 17 vCPU-minutes."]}}